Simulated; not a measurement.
{"formula": "Ba2Zn4Ga3Sn", "space_group": "P-4m2", "property": "Bader charges", "method": {"name": "r²SCAN, with Bader's analysis of the density", "program": "our DFT code", "known_error": "In our tests on over 100 crystals, our DFT code's and VASP's mean charges of an element differed by 0.01 e in the median, and by about 0.3 e at most, in perchlorates, where our DFT code's match a calculation with all the electrons."}, "notes": ["Sites are numbered by element in the order of the structure's list, and are given only where an element's atoms differ by 0.05 e or more.", "A Bader charge is not an oxidation state: in a salt it's usually smaller, and in an alloy it also counts how the atoms share the space.", "Our own script averages the atoms' charges, and gives any maximum of the density on a bond between two like atoms of a non-metal or metalloid to those atoms.", "Electrons between the atoms, as in an electride, count as an atom's unless the density has a maximum there.", "The values leave out spin–orbit coupling."], "structure": {"cell": {"a": 4.535, "c": 11.074}, "sites": [["Ba", "2g", 0, 0.5, 0.2422], ["Zn", "1a", 0, 0, 0], ["Zn", "1b", 0.5, 0.5, 0], ["Zn", "2g", 0, 0.5, 0.6415], ["Ga", "1c", 0.5, 0.5, 0.5], ["Ga", "2g", 0, 0.5, 0.8786], ["Sn", "1d", 0, 0, 0.5]], "relaxed_in": "r²SCAN", "starting_structure": "a calculated one from the Alexandria database"}, "values": {"mean_charges_e": {"Ba": 1.21, "Zn": -0.21, "Ga": -0.41, "Sn": -0.36}, "charges_of_unlike_sites_e": {"Zn1": -0.17, "Zn2": -0.16, "Zn3": -0.25, "Ga1": -0.29, "Ga2": -0.47}, "mean_basin_volumes_Å3": {"Ba": 26.4, "Zn": 19.6, "Ga": 22.9, "Sn": 27.9}}, "ground_state": {"method": "r²SCAN", "program": "our DFT code", "energy_above_hull_meV_per_atom": 63, "magnetic_order": "none"}, "run_times": {"this_property": ["Our DFT code, r²SCAN single point with Bader charges (10 atoms, 384 k-points): 43 s on 4 vCPUs (AMD EPYC)."]}}